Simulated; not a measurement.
{"material": "Ti₃Ga on AlGaAs₂(001)", "family": "metallic compounds on III–V and II–VI semiconductors", "design": {"semiconductor": "AlGaAs2", "face": "(001)", "contact": "Ti3Ga"}, "name": "Ti₃Ga on AlGaAs₂(001)", "semiconductor": "AlGaAs2", "semiconductor_face": "(001)", "contact": "Ti3Ga", "contact_structure": "relaxed from COD 1523233", "contact_space_group": "P6_3/mmc", "spin": "none, so any magnetic order is left out", "terminating_element": null, "segregated_element": null, "method": "Periodic cells of alternating semiconductor and contact, each with two interfaces and its own orientation of the contact, which takes the strain. The learned potential PET-MAD chose each cell's endings and arrangement. Our DFT code then relaxed all but the semiconductor's middle in r²SCAN (PAW, 480 eV). A barrier joins r²SCAN's Fermi level to the bulk's HSE06 band edges through the electrostatic potential in that middle, with spin–orbit coupling in the valence edge. It and the interface energy are means of the cell's two interfaces. The interface energy is against the bulk semiconductor and the strained contact, whose strain energy is the learned potential's, at the chemical potentials given, which are in the middle of any range that is left free, and against the pure element for any added atoms. That with no reservoir has each cell at the potentials that favour it least, of those that the two crystals allow with the difference between the two mixed elements held as given. A relaxation has settled once its forces are under 0.12 eV/Å and the next step promises under 0.03 eV, or once they are under 0.35 eV/Å and two steps have gained under 0.03 eV.", "check_against_measurements": {"summary": "This method failed its comparison with measurements on such contacts. Against 47 published barriers of cleanly laid contacts on III–V crystals, nearly all pure metals and two on an antimony-covered face, it was 0.30 eV off (root mean square), and 0.19 eV too low on average. The difference between two contacts on one crystal was 0.22 eV off, which is worse than the 0.17 eV of predicting none, though the difference between two semiconductors under one metal did beat that. These compounds, the ordered alloys and interface energies are unchecked. So these values are this method's, and aren't known to be a real contact's.", "properties": {}}, "notes": ["arsenic's chemical potential is against its layers as r²SCAN relaxed them, which lie much further apart than in grey arsenic", "every interface is clean and at 0 K; the search lets the outer 3 to 4 Å of each crystal mix, which for a reactive metal can take up most or all of the contact, as that may be only 11 Å thick", "the search is short and can miss the lowest arrangement, and the barriers have no image lowering or band bending", "the k-mesh is shifted to leave out the zone's centre, so states at a band's very edge aren't sampled; a negative barrier means that the Fermi level lies in the band, and its size is rough", "VASP supplied the band edges' small steps from the k-mesh to the true extrema, and the spin–orbit shift", "the two mixed elements' chemical potentials differ as the energies of formation of AlAs and GaAs do, or as nearly as the contact allows", "AlGaAs₂ is an ordered crystal, which stands for the alloy with equal parts", "a parent compound's calculated gap is 0.2 to 0.4 eV too narrow, so this crystal's is probably narrower than the real alloy's"], "caution": "Some of these results are doubtful; see the notes after them.", "electron_barrier_eV": 0.77, "hole_barrier_eV": 0.97, "hse06_band_gap_eV": 1.74, "interface_energy_J_per_m2": 0.34, "interface_energy_with_no_reservoir_J_per_m2": 0.74, "values_are": "means over the cells", "cells_without_a_result": 0, "barrier_standard_error_eV": 0.1, "barrier_standard_error_is": "from the 0.14 eV by which such a contact's cells usually scatter", "chemical_potentials_against_the_elements_eV": {"Al": -0.79, "Ga": -0.45, "As": -0.45, "Ti": -0.33}, "cells": [{"contact_face": "(10-11)", "contact_strains_percent": [-0.1, -1.9], "area_angstrom2": 112.8, "formula": "Al28As65Ga52Ti86", "electron_barrier_eV": 0.77, "hole_barrier_eV": 0.97, "interface_energy_J_per_m2": 0.36, "k_mesh": [6, 2, 1], "largest_force_eV_per_angstrom": 0.094, "relaxation_settled": true, "thickest_mixed_layer_angstrom": 2.7, "contact_atoms": 110, "contact_atoms_over_3.6_angstrom_from_the_semiconductors": 69, "structure_from_the_learned_potential": {"lattice_angstrom": [[4.015, 4.015, 0.0], [-16.059, 12.044, 0.0], [5.269, -5.204, 39.843]], "species": ["Ga", "Ti", "Ga", "Ga", "Ti", "Ti", "Ga", "Ga", "Ti", "Ti", "Ga", "Ti", "Ti", "Ti", "Ti", "Ti", "Ti", "Ti", "Ti", "Ti", "Ti", "Ti", "As", "Ti", "As", "Ti", "As", "As", "As", "As", "Ti", "As", "As", "Al", "Al", "Al", "Al", "Al", "Al", "Al", "As", "As", "As", "As", "As", "As", "As", "Ga", "Ga", "Ga", "Ga", "Ga", "Ga", "Ga", "As", "As", "As", "As", "As", "As", "As", "Al", "Al", "Al", "Al", "Al", "Al", "Al", "As", "As", "As", "As", "As", "As", "As", "Ga", "Ga", "Ga", "Ga", "Ga", "Ga", "Ga", "As", "As", "As", "As", "As", "As", "As", "Al", "Al", "Al", "Al", "Al", "Al", "Al", "As", "As", "As", "As", "As", "As", "As", "Ga", "Ga", "Ga", "Ga", "Ga", "Ga", "Ga", "As", "As", "As", "As", "As", "As", "As", "Al", "Al", "Al", "Al", "Al", "Al", "Al", "As", "As", "As", "As", "As", "As", "As", "Ga", "Ga", "Ga", "Ga", "Ga", "Ti", "Ti", "Ga", "As", "As", "As", "Ti", "Ti", "As", "As", "As", "As", "Ti", "Ga", "Ti", "As", "Ti", "Ti", "Ti", "Ti", "Ti", "Ti", "Ti", "Ti", "Ti", "Ga", "Ti", "Ga", "Ga", "Ti", "Ti", "Ti", "Ga", "Ga", "Ga", "Ti", "Ti", "Ti", "Ti", "Ti", "Ti", "Ti", "Ti", "Ti", "Ti", "Ti", "Ti", "Ti", "Ti", "Ti", "Ga", "Ga", "Ga", "Ga", "Ga", "Ga", "Ti", "Ti", "Ti", "Ti", "Ti", "Ti", "Ti", "Ti", "Ti", "Ti", "Ti", "Ti", "Ti", "Ti", "Ti", "Ti", "Ti", "Ti", "Ga", "Ga", "Ga", "Ga", "Ga", "Ga", "Ti", "Ti", "Ti", "Ti", "Ti", "Ti", "Ti", "Ti", "Ti", "Ti", "Ti", "Ti", "Ti", "Ti", "Ti"], "cartesian_positions_angstrom": [[-3.619, 9.689, -15.196], [-5.664, 7.733, -15.229], [-10.271, 12.316, -15.154], [-0.82, 2.877, -15.092], [1.155, 4.983, -15.173], [-12.267, 10.291, -15.16], [-14.208, 12.259, -14.738], [-0.834, 6.934, -14.748], [-12.218, 14.284, -14.63], [-9.581, 7.615, -14.615], [-7.564, 9.615, -14.592], [-2.641, 4.787, -14.596], [-5.308, 5.38, -13.651], [-3.32, 7.377, -13.608], [-8.041, 12.072, -13.364], [-10.025, 10.086, -13.311], [1.408, 2.686, -13.268], [-0.491, 0.666, -13.262], [-12.096, 12.109, -13.053], [-10.104, 14.122, -13.015], [-7.386, 7.379, -12.92], [-5.373, 9.417, -12.856], [0.528, 5.214, -12.689], [-1.556, 3.204, -12.243], [-3.221, 5.212, -12.144], [-1.019, 7.131, -11.982], [-9.846, 7.902, -11.831], [-2.95, 9.003, -11.721], [-14.196, 12.231, -11.537], [-9.951, 12.0, -11.456], [-12.454, 14.331, -11.344], [2.291, 4.379, -10.977], [-6.176, 8.139, -10.923], [0.592, 2.251, -10.737], [-9.925, 9.926, -10.113], [-1.994, 5.115, -9.918], [-9.947, 14.055, -9.93], [-5.96, 10.267, -9.861], [-6.087, 6.061, -9.709], [-2.03, 2.419, -9.557], [-12.085, 14.04, -8.708], [-11.915, 10.031, -8.641], [-8.027, 10.087, -8.564], [-3.964, 5.914, -8.554], [-0.154, 6.042, -8.5], [0.051, 2.002, -8.373], [-8.074, 6.078, -8.36], [-12.002, 12.078, -7.21], [-11.974, 15.956, -7.139], [-8.061, 12.089, -7.122], [-4.027, 7.973, -7.105], [0.039, 4.046, -7.043], [-4.092, 4.01, -7.032], [-8.025, 8.111, -7.031], [-13.99, 12.027, -5.709], [-10.067, 8.047, -5.677], [-10.048, 12.058, -5.699], [-2.062, 8.028, -5.64], [-6.012, 8.026, -5.659], [2.071, 4.017, -5.674], [-2.022, 4.004, -5.668], [-10.037, 14.051, -4.256], [-6.022, 10.037, -4.256], [-10.037, 10.037, -4.256], [-2.007, 6.022, -4.256], [-6.022, 6.022, -4.256], [-14.051, 14.051, -4.256], [-2.007, 2.007, -4.256], [-12.044, 10.037, -2.844], [-4.015, 10.037, -2.844], [-8.029, 10.037, -2.844], [0.0, 6.022, -2.844], [-4.015, 6.022, -2.844], [-12.044, 14.051, -2.844], [0.0, 2.007, -2.844], [-12.044, 12.044, -1.422], [-8.029, 8.029, -1.422], [-8.029, 12.044, -1.422], [-4.015, 4.015, -1.422], [-4.015, 8.029, -1.422], [0.0, 0.0, -1.422], [0.0, 4.015, -1.422], [-14.051, 12.044, 0.0], [-10.037, 8.029, 0.0], [-10.037, 12.044, 0.0], [-2.007, 8.029, 0.0], [-6.022, 8.029, 0.0], [2.007, 4.015, 0.0], [-2.007, 4.015, 0.0], [-10.037, 14.051, 1.411], [-6.022, 10.037, 1.411], [-10.037, 10.037, 1.411], [-2.007, 6.022, 1.411], [-6.022, 6.022, 1.411], [-14.051, 14.051, 1.411], [-2.007, 2.007, 1.411], [-12.044, 10.037, 2.822], [-4.015, 10.037, 2.822], [-8.029, 10.037, 2.822], [0.0, 6.022, 2.822], [-4.015, 6.022, 2.822], [-12.044, 14.051, 2.822], [0.0, 2.007, 2.822], [-12.044, 12.044, 4.245], [-8.029, 8.029, 4.245], [-8.029, 12.044, 4.245], [-4.015, 4.015, 4.245], [-4.015, 8.029, 4.245], [0.0, 0.0, 4.245], [0.0, 4.015, 4.245], [-14.056, 12.054, 5.706], [-10.029, 8.023, 5.727], [-10.052, 12.026, 5.739], [-2.015, 8.034, 5.639], [-6.015, 8.066, 5.68], [2.023, 3.991, 5.643], [-2.013, 4.0, 5.631], [-1.919, 6.018, 6.996], [-6.039, 6.031, 7.003], [-2.042, 1.979, 7.011], [-14.04, 14.084, 7.119], [-5.979, 10.029, 7.147], [-10.144, 14.072, 7.131], [-10.077, 10.009, 7.182], [-3.973, 5.826, 8.31], [-0.062, 2.343, 8.405], [0.002, 5.912, 8.479], [-12.163, 9.886, 8.568], [-8.012, 9.97, 8.605], [-3.91, 9.806, 8.566], [-12.086, 14.009, 8.661], [-0.04, 0.27, 9.523], [-2.969, 3.841, 9.645], [-7.952, 7.806, 9.847], [-3.146, 7.545, 9.952], [-8.437, 11.956, 10.097], [-0.351, 4.168, 10.271], [-5.578, 5.697, 10.33], [-12.142, 10.809, 10.828], [-5.743, 8.202, 11.026], [1.95, 4.287, 11.087], [-14.292, 12.484, 11.268], [-12.227, 14.174, 11.307], [-7.62, 9.919, 11.547], [-9.654, 7.934, 11.76], [-1.687, 5.788, 11.844], [-4.109, 4.166, 11.955], [-2.913, 9.122, 12.427], [-4.108, 6.782, 12.494], [-1.06, 3.299, 12.79], [-8.098, 12.437, 12.702], [-10.671, 13.017, 12.889], [-10.15, 10.406, 12.727], [1.575, 2.528, 12.914], [-0.366, 0.575, 12.911], [0.635, 5.717, 13.032], [-7.226, 7.519, 13.158], [-13.076, 11.269, 13.266], [-5.356, 9.551, 13.218], [-2.937, 4.969, 14.191], [-12.229, 14.381, 14.479], [-7.828, 10.055, 14.374], [-9.824, 8.046, 14.394], [-1.111, 7.178, 14.56], [-14.516, 12.652, 14.795], [-9.771, 11.995, 15.021], [-3.002, 9.136, 14.957], [-0.37, 2.45, 15.075], [1.792, 4.342, 15.046], [-5.07, 7.186, 14.98], [-11.678, 9.893, 15.075], [-10.145, 14.392, 16.276], [-7.558, 7.694, 16.059], [-0.804, 4.949, 16.092], [-12.226, 12.323, 16.286], [-5.588, 9.666, 16.1], [-2.867, 2.914, 16.064], [-9.422, 9.69, 16.676], [-2.767, 6.882, 16.6], [-0.087, 0.231, 16.814], [-7.471, 11.639, 16.698], [-4.781, 4.861, 16.625], [1.886, 2.232, 16.807], [-11.951, 10.115, 17.882], [-5.32, 7.421, 17.724], [1.378, 4.764, 17.797], [-9.94, 12.119, 17.887], [-3.286, 9.416, 17.761], [-0.619, 2.736, 17.858], [-13.898, 12.043, 18.504], [-7.209, 9.35, 18.376], [-0.546, 6.664, 18.362], [-11.866, 14.028, 18.542], [-9.205, 7.34, 18.409], [-2.537, 4.636, 18.419], [-0.348, 0.52, 19.615], [-9.682, 9.86, 19.581], [-3.038, 7.184, 19.522], [1.619, 2.491, 19.614], [-7.722, 11.81, 19.593], [-5.086, 5.136, 19.526], [-11.611, 11.818, 20.147], [-4.94, 9.127, 20.044], [-2.302, 2.448, 20.09], [-9.655, 13.776, 20.154], [-6.992, 7.071, 20.054], [-0.342, 4.416, 20.084], [-14.186, 12.321, 21.246], [-7.462, 9.593, 21.212], [-0.829, 6.953, 21.188], [-12.163, 14.311, 21.293], [-9.463, 7.586, 21.241], [-2.831, 4.94, 21.224], [-0.072, 2.207, 21.818], [-9.377, 11.526, 21.855], [-2.726, 8.857, 21.795], [1.949, 4.195, 21.861], [-11.371, 9.504, 21.887], [-4.731, 6.844, 21.832], [-2.574, 2.731, 22.959], [-11.857, 12.048, 22.972], [-5.191, 9.356, 22.953], [-0.614, 4.696, 22.946], [-9.9, 14.016, 22.973], [-7.242, 7.302, 22.967], [-13.875, 14.004, 23.479], [-7.127, 11.32, 23.505], [-4.494, 4.65, 23.508], [-15.88, 12.008, 23.467], [-9.187, 9.28, 23.524], [-2.543, 6.607, 23.498]]}, "structure_relaxed_in_r2scan": {"lattice_angstrom": [[4.015, 4.015, 0.0], [-16.059, 12.044, 0.0], [5.32, -5.26, 39.796]], "species": ["Ga", "Ti", "Ga", "Ga", "Ti", "Ti", "Ga", "Ga", "Ti", "Ti", "Ga", "Ti", "Ti", "Ti", "Ti", "Ti", "Ti", "Ti", "Ti", "Ti", "Ti", "Ti", "As", "Ti", "As", "Ti", "As", "As", "As", "As", "Ti", "As", "As", "Al", "Al", "Al", "Al", "Al", "Al", "Al", "As", "As", "As", "As", "As", "As", "As", "Ga", "Ga", "Ga", "Ga", "Ga", "Ga", "Ga", "As", "As", "As", "As", "As", "As", "As", "Al", "Al", "Al", "Al", "Al", "Al", "Al", "As", "As", "As", "As", "As", "As", "As", "Ga", "Ga", "Ga", "Ga", "Ga", "Ga", "Ga", "As", "As", "As", "As", "As", "As", "As", "Al", "Al", "Al", "Al", "Al", "Al", "Al", "As", "As", "As", "As", "As", "As", "As", "Ga", "Ga", "Ga", "Ga", "Ga", "Ga", "Ga", "As", "As", "As", "As", "As", "As", "As", "Al", "Al", "Al", "Al", "Al", "Al", "Al", "As", "As", "As", "As", "As", "As", "As", "Ga", "Ga", "Ga", "Ga", "Ga", "Ti", "Ti", "Ga", "As", "As", "As", "Ti", "Ti", "As", "As", "As", "As", "Ti", "Ga", "Ti", "As", "Ti", "Ti", "Ti", "Ti", "Ti", "Ti", "Ti", "Ti", "Ti", "Ga", "Ti", "Ga", "Ga", "Ti", "Ti", "Ti", "Ga", "Ga", "Ga", "Ti", "Ti", "Ti", "Ti", "Ti", "Ti", "Ti", "Ti", "Ti", "Ti", "Ti", "Ti", "Ti", "Ti", "Ti", "Ga", "Ga", "Ga", "Ga", "Ga", "Ga", "Ti", "Ti", "Ti", "Ti", "Ti", "Ti", "Ti", "Ti", "Ti", "Ti", "Ti", "Ti", "Ti", "Ti", "Ti", "Ti", "Ti", "Ti", "Ga", "Ga", "Ga", "Ga", "Ga", "Ga", "Ti", "Ti", "Ti", "Ti", "Ti", "Ti", "Ti", "Ti", "Ti", "Ti", "Ti", "Ti", "Ti", "Ti", "Ti"], "cartesian_positions_angstrom": [[-3.643, 9.722, -15.169], [-5.695, 7.758, -15.2], [-10.272, 12.339, -15.145], [-0.842, 2.894, -15.07], [1.135, 5.011, -15.123], [-12.294, 10.345, -15.194], [-14.225, 12.276, -14.717], [-0.829, 6.938, -14.722], [-12.236, 14.274, -14.619], [-9.583, 7.63, -14.584], [-7.584, 9.654, -14.562], [-2.608, 4.859, -14.59], [-5.323, 5.356, -13.682], [-3.347, 7.398, -13.611], [-8.032, 12.119, -13.33], [-10.027, 10.151, -13.316], [1.411, 2.686, -13.213], [-0.5, 0.662, -13.225], [-12.103, 12.107, -13.002], [-10.095, 14.127, -12.991], [-7.386, 7.405, -12.889], [-5.384, 9.46, -12.845], [0.503, 5.196, -12.63], [-1.56, 3.186, -12.243], [-3.217, 5.211, -12.147], [-1.107, 7.088, -11.959], [-9.827, 7.926, -11.796], [-2.92, 9.005, -11.701], [-14.152, 12.174, -11.438], [-9.858, 12.008, -11.41], [-12.433, 14.266, -11.332], [2.267, 4.31, -10.962], [-6.046, 8.122, -10.903], [0.544, 2.116, -10.722], [-9.95, 9.927, -10.141], [-2.06, 5.112, -9.93], [-9.924, 14.01, -9.909], [-5.969, 10.282, -9.872], [-6.092, 6.059, -9.692], [-2.061, 2.391, -9.565], [-12.071, 14.043, -8.68], [-11.902, 10.018, -8.612], [-8.041, 10.074, -8.567], [-3.974, 5.91, -8.508], [-0.192, 6.035, -8.512], [0.012, 2.001, -8.352], [-8.085, 6.088, -8.348], [-11.991, 12.074, -7.205], [-11.976, 15.954, -7.13], [-8.056, 12.071, -7.121], [-4.033, 7.979, -7.1], [0.043, 4.055, -7.045], [-4.098, 3.988, -7.019], [-8.026, 8.114, -7.03], [-13.987, 12.029, -5.703], [-10.066, 8.045, -5.671], [-10.043, 12.054, -5.689], [-2.068, 8.027, -5.629], [-6.016, 8.029, -5.652], [2.071, 4.014, -5.664], [-2.02, 4.005, -5.664], [-10.037, 14.051, -4.256], [-6.022, 10.037, -4.256], [-10.037, 10.037, -4.256], [-2.007, 6.022, -4.256], [-6.022, 6.022, -4.256], [-14.051, 14.051, -4.256], [-2.007, 2.007, -4.256], [-12.044, 10.037, -2.844], [-4.015, 10.037, -2.844], [-8.029, 10.037, -2.844], [0.0, 6.022, -2.844], [-4.015, 6.022, -2.844], [-12.044, 14.051, -2.844], [0.0, 2.007, -2.844], [-12.044, 12.044, -1.422], [-8.029, 8.029, -1.422], [-8.029, 12.044, -1.422], [-4.015, 4.015, -1.422], [-4.015, 8.029, -1.422], [0.0, 0.0, -1.422], [0.0, 4.015, -1.422], [-14.051, 12.044, 0.0], [-10.037, 8.029, 0.0], [-10.037, 12.044, 0.0], [-2.007, 8.029, 0.0], [-6.022, 8.029, 0.0], [2.007, 4.015, 0.0], [-2.007, 4.015, 0.0], [-10.037, 14.051, 1.411], [-6.022, 10.037, 1.411], [-10.037, 10.037, 1.411], [-2.007, 6.022, 1.411], [-6.022, 6.022, 1.411], [-14.051, 14.051, 1.411], [-2.007, 2.007, 1.411], [-12.044, 10.037, 2.822], [-4.015, 10.037, 2.822], [-8.029, 10.037, 2.822], [0.0, 6.022, 2.822], [-4.015, 6.022, 2.822], [-12.044, 14.051, 2.822], [0.0, 2.007, 2.822], [-12.044, 12.044, 4.245], [-8.029, 8.029, 4.245], [-8.029, 12.044, 4.245], [-4.015, 4.015, 4.245], [-4.015, 8.029, 4.245], [0.0, 0.0, 4.245], [0.0, 4.015, 4.245], [-14.055, 12.064, 5.695], [-10.038, 8.026, 5.713], [-10.05, 12.035, 5.73], [-2.02, 8.018, 5.63], [-6.025, 8.074, 5.666], [2.022, 3.992, 5.63], [-2.013, 3.99, 5.626], [-1.929, 6.0, 7.005], [-6.061, 6.031, 6.977], [-2.037, 1.967, 7.032], [-14.043, 14.096, 7.125], [-6.034, 10.036, 7.148], [-10.138, 14.086, 7.134], [-10.082, 10.007, 7.18], [-4.011, 5.832, 8.271], [-0.056, 2.352, 8.409], [-0.012, 5.922, 8.483], [-12.161, 9.911, 8.566], [-8.036, 9.966, 8.623], [-3.955, 9.814, 8.517], [-12.08, 14.006, 8.64], [0.01, 0.268, 9.503], [-2.987, 3.868, 9.583], [-7.991, 7.778, 9.883], [-3.313, 7.594, 9.836], [-8.567, 11.983, 10.093], [-0.39, 4.165, 10.303], [-5.604, 5.693, 10.392], [-12.138, 10.784, 10.841], [-5.718, 8.212, 11.019], [1.949, 4.274, 11.038], [-14.292, 12.489, 11.29], [-12.246, 14.227, 11.311], [-7.594, 9.986, 11.485], [-9.659, 7.966, 11.785], [-1.595, 5.734, 11.86], [-4.097, 4.311, 11.898], [-2.855, 9.247, 12.464], [-3.894, 6.934, 12.417], [-1.01, 3.418, 12.956], [-8.105, 12.49, 12.683], [-10.699, 13.104, 12.939], [-10.121, 10.448, 12.715], [1.593, 2.552, 12.897], [-0.377, 0.603, 12.913], [0.758, 5.784, 13.035], [-7.229, 7.627, 13.114], [-12.963, 11.346, 13.266], [-5.333, 9.596, 13.207], [-2.975, 5.029, 14.162], [-12.254, 14.384, 14.53], [-7.816, 10.084, 14.347], [-9.8, 8.056, 14.43], [-1.136, 7.206, 14.498], [-14.501, 12.662, 14.782], [-9.75, 11.983, 14.988], [-3.022, 9.168, 14.951], [-0.306, 2.424, 15.17], [1.816, 4.352, 15.06], [-5.026, 7.179, 14.912], [-11.664, 9.905, 15.076], [-10.099, 14.397, 16.252], [-7.535, 7.695, 15.995], [-0.774, 4.97, 16.029], [-12.217, 12.307, 16.28], [-5.589, 9.659, 16.064], [-2.863, 2.917, 15.981], [-9.404, 9.69, 16.647], [-2.766, 6.865, 16.568], [-0.046, 0.218, 16.826], [-7.461, 11.649, 16.67], [-4.783, 4.864, 16.584], [1.921, 2.228, 16.837], [-11.94, 10.099, 17.924], [-5.307, 7.402, 17.678], [1.402, 4.778, 17.769], [-9.927, 12.116, 17.874], [-3.274, 9.412, 17.741], [-0.603, 2.739, 17.868], [-13.874, 12.027, 18.506], [-7.194, 9.34, 18.342], [-0.525, 6.663, 18.315], [-11.835, 14.014, 18.53], [-9.202, 7.343, 18.379], [-2.52, 4.64, 18.386], [-0.324, 0.493, 19.614], [-9.649, 9.845, 19.559], [-3.006, 7.167, 19.485], [1.665, 2.479, 19.617], [-7.701, 11.801, 19.575], [-5.04, 5.133, 19.487], [-11.6, 11.806, 20.136], [-4.933, 9.114, 19.99], [-2.283, 2.444, 20.066], [-9.631, 13.772, 20.144], [-6.975, 7.072, 20.008], [-0.316, 4.419, 20.053], [-14.165, 12.299, 21.247], [-7.439, 9.583, 21.183], [-0.8, 6.942, 21.145], [-12.141, 14.295, 21.282], [-9.442, 7.572, 21.206], [-2.803, 4.93, 21.193], [-0.05, 2.2, 21.8], [-9.352, 11.503, 21.843], [-2.702, 8.842, 21.744], [1.968, 4.191, 21.843], [-11.344, 9.483, 21.879], [-4.703, 6.833, 21.816], [-2.547, 2.721, 22.953], [-11.818, 12.032, 22.961], [-5.172, 9.346, 22.913], [-0.581, 4.698, 22.939], [-9.864, 13.998, 22.97], [-7.223, 7.291, 22.926], [-13.857, 14.002, 23.458], [-7.108, 11.291, 23.476], [-4.481, 4.631, 23.462], [-15.869, 11.994, 23.432], [-9.15, 9.264, 23.505], [-2.503, 6.6, 23.457]]}}, {"contact_face": "(0001)", "contact_strains_percent": [-0.1, -3.9], "area_angstrom2": 80.6, "formula": "Al20As46Ga37Ti57", "electron_barrier_eV": 0.76, "hole_barrier_eV": 0.97, "interface_energy_J_per_m2": 0.32, "k_mesh": [6, 2, 1], "largest_force_eV_per_angstrom": 0.062, "relaxation_settled": true, "thickest_mixed_layer_angstrom": 2.8, "contact_atoms": 74, "contact_atoms_over_3.6_angstrom_from_the_semiconductors": 43, "structure_from_the_learned_potential": {"lattice_angstrom": [[4.015, 4.015, 0.0], [-12.044, 8.029, 0.0], [4.353, -0.052, 38.223]], "species": ["Ti", "Ti", "Ti", "Ti", "Ti", "Ti", "Ga", "Ga", "Ga", "Ti", "Ti", "Ti", "Ga", "Ga", "Ga", "Ti", "Ti", "Ti", "Ti", "Ti", "Ti", "Ti", "Ti", "Ti", "As", "Ti", "As", "As", "As", "Ti", "Al", "As", "Al", "Al", "Al", "Al", "As", "As", "As", "As", "As", "Ga", "Ga", "Ga", "Ga", "Ga", "As", "As", "As", "As", "As", "Al", "Al", "Al", "Al", "Al", "As", "As", "As", "As", "As", "Ga", "Ga", "Ga", "Ga", "Ga", "As", "As", "As", "As", "As", "Al", "Al", "Al", "Al", "Al", "As", "As", "As", "As", "As", "Ga", "Ga", "Ga", "Ga", "Ga", "As", "As", "As", "As", "As", "Al", "Al", "Al", "Al", "Al", "As", "As", "As", "As", "As", "Ga", "Ga", "Ga", "Ga", "Ti", "As", "Ga", "Ti", "As", "As", "As", "Ti", "Ti", "Ti", "As", "Ti", "Ti", "Ga", "Ti", "Ti", "Ti", "As", "Ga", "Ti", "Ti", "Ti", "Ti", "Ga", "Ti", "Ga", "Ga", "Ti", "Ti", "Ti", "Ti", "Ti", "Ti", "Ti", "Ga", "Ga", "Ga", "Ti", "Ti", "Ti", "Ti", "Ti", "Ti", "Ga", "Ga", "Ga", "Ti", "Ti", "Ti", "Ti", "Ti", "Ti", "Ti", "Ti", "Ti"], "cartesian_positions_angstrom": [[-1.822, 6.041, -15.9], [-3.877, 3.968, -15.883], [0.83, 5.324, -15.862], [1.437, 2.622, -15.774], [-0.533, 0.666, -15.762], [-4.502, 6.7, -15.719], [-1.213, 3.358, -15.772], [-6.528, 4.723, -15.698], [-7.917, 10.016, -15.589], [-9.941, 8.013, -15.601], [-7.142, 7.382, -15.586], [-5.178, 9.382, -15.557], [-0.284, 6.482, -13.776], [0.905, 1.197, -13.591], [-5.481, 7.815, -13.473], [-2.362, 4.569, -13.495], [-2.87, 7.184, -13.428], [2.927, 3.147, -13.362], [-4.923, 5.126, -13.378], [-1.701, 1.891, -13.347], [0.274, 3.874, -13.332], [-8.483, 8.441, -13.132], [-7.508, 5.804, -13.106], [-6.473, 10.43, -13.078], [-6.631, 8.116, -11.287], [-0.288, 6.176, -11.279], [-6.085, 4.173, -11.243], [-1.57, 3.695, -11.265], [1.892, 4.28, -11.235], [0.528, 1.995, -11.102], [-3.22, 5.759, -11.078], [-10.154, 7.918, -11.048], [-8.61, 10.072, -10.908], [-6.119, 6.124, -9.815], [-5.961, 9.97, -9.641], [-1.961, 2.002, -9.434], [-3.974, 6.022, -8.672], [-0.207, 6.044, -8.612], [-8.066, 10.052, -8.478], [0.242, 2.025, -8.495], [-7.996, 5.996, -8.346], [-4.029, 4.021, -7.185], [-0.017, 4.056, -7.12], [0.001, 0.039, -7.085], [-3.957, 7.947, -7.08], [-8.062, 8.052, -7.035], [-10.057, 8.027, -5.64], [-1.968, 8.021, -5.674], [-6.001, 8.018, -5.684], [1.996, 4.033, -5.68], [-2.035, 4.02, -5.705], [-6.022, 10.037, -4.256], [-2.007, 6.022, -4.256], [-6.022, 6.022, -4.256], [-10.037, 10.037, -4.256], [-2.007, 2.007, -4.256], [-8.029, 6.022, -2.844], [0.0, 6.022, -2.844], [-4.015, 6.022, -2.844], [-8.029, 10.037, -2.844], [0.0, 2.007, -2.844], [-8.029, 8.029, -1.422], [-4.015, 4.015, -1.422], [-4.015, 8.029, -1.422], [0.0, 0.0, -1.422], [0.0, 4.015, -1.422], [-10.037, 8.029, 0.0], [-2.007, 8.029, 0.0], [-6.022, 8.029, 0.0], [2.007, 4.015, 0.0], [-2.007, 4.015, 0.0], [-6.022, 10.037, 1.411], [-2.007, 6.022, 1.411], [-6.022, 6.022, 1.411], [-10.037, 10.037, 1.411], [-2.007, 2.007, 1.411], [-8.029, 6.022, 2.822], [0.0, 6.022, 2.822], [-4.015, 6.022, 2.822], [-8.029, 10.037, 2.822], [0.0, 2.007, 2.822], [-8.029, 8.029, 4.245], [-4.015, 4.015, 4.245], [-4.015, 8.029, 4.245], [0.0, 0.0, 4.245], [0.0, 4.015, 4.245], [-10.036, 8.072, 5.674], [-1.984, 8.015, 5.692], [-6.001, 7.997, 5.694], [1.983, 3.98, 5.628], [-2.023, 4.034, 5.72], [-5.961, 10.062, 7.02], [-2.024, 1.944, 7.01], [1.89, 2.043, 7.106], [-5.932, 5.979, 7.132], [-2.011, 6.056, 7.17], [-8.034, 10.286, 8.325], [-7.97, 5.912, 8.46], [0.042, 5.813, 8.512], [-3.966, 5.933, 8.672], [-0.15, 2.021, 8.593], [-7.942, 8.173, 9.353], [-3.588, 3.838, 9.993], [-8.006, 11.975, 10.144], [-0.766, 4.165, 10.27], [-2.101, 1.648, 10.438], [1.625, 3.082, 10.895], [-4.283, 6.865, 10.959], [-7.877, 5.799, 11.05], [-5.856, 4.096, 11.042], [-6.247, 8.616, 11.062], [-9.691, 7.889, 11.055], [-0.138, 6.694, 12.682], [0.992, 1.311, 12.798], [0.259, 3.987, 12.85], [-1.657, 1.802, 12.985], [-6.202, 10.462, 13.105], [-8.162, 8.467, 13.106], [-8.871, 11.162, 13.095], [-4.81, 5.225, 13.169], [-2.833, 7.379, 13.238], [-5.455, 7.831, 13.29], [-2.209, 4.929, 13.3], [-7.563, 5.91, 13.541], [-2.601, 3.184, 15.236], [2.008, 4.5, 15.24], [-9.379, 9.824, 15.32], [-11.386, 7.764, 15.357], [-6.701, 9.068, 15.484], [-0.696, 5.148, 15.445], [-5.287, 3.774, 15.504], [0.072, 2.477, 15.393], [-8.733, 7.092, 15.589], [-3.364, 5.821, 15.571], [-6.083, 6.38, 15.635], [-4.005, 8.459, 15.68], [-1.462, 1.988, 17.642], [-8.186, 8.655, 17.823], [-2.756, 7.323, 17.895], [-2.171, 4.652, 17.784], [3.15, 3.316, 17.681], [-7.569, 5.967, 17.933], [0.498, 3.922, 17.725], [-6.248, 10.572, 17.824], [-4.867, 5.262, 17.903], [1.168, 1.272, 17.71], [-5.542, 7.947, 17.919], [-0.126, 6.648, 17.774], [0.027, 2.426, 20.026], [-6.683, 9.086, 20.177], [-5.316, 3.774, 20.23], [-2.64, 3.173, 20.101], [-9.342, 9.857, 20.075], [-4.001, 8.477, 20.261], [-3.331, 5.8, 20.227], [2.024, 4.458, 20.023], [-8.712, 7.104, 20.184], [-0.703, 5.117, 20.125], [-11.421, 7.762, 20.081], [-6.086, 6.41, 20.267]]}, "structure_relaxed_in_r2scan": {"lattice_angstrom": [[4.015, 4.015, 0.0], [-12.044, 8.029, 0.0], [4.335, -0.041, 38.204]], "species": ["Ti", "Ti", "Ti", "Ti", "Ti", "Ti", "Ga", "Ga", "Ga", "Ti", "Ti", "Ti", "Ga", "Ga", "Ga", "Ti", "Ti", "Ti", "Ti", "Ti", "Ti", "Ti", "Ti", "Ti", "As", "Ti", "As", "As", "As", "Ti", "Al", "As", "Al", "Al", "Al", "Al", "As", "As", "As", "As", "As", "Ga", "Ga", "Ga", "Ga", "Ga", "As", "As", "As", "As", "As", "Al", "Al", "Al", "Al", "Al", "As", "As", "As", "As", "As", "Ga", "Ga", "Ga", "Ga", "Ga", "As", "As", "As", "As", "As", "Al", "Al", "Al", "Al", "Al", "As", "As", "As", "As", "As", "Ga", "Ga", "Ga", "Ga", "Ga", "As", "As", "As", "As", "As", "Al", "Al", "Al", "Al", "Al", "As", "As", "As", "As", "As", "Ga", "Ga", "Ga", "Ga", "Ti", "As", "Ga", "Ti", "As", "As", "As", "Ti", "Ti", "Ti", "As", "Ti", "Ti", "Ga", "Ti", "Ti", "Ti", "As", "Ga", "Ti", "Ti", "Ti", "Ti", "Ga", "Ti", "Ga", "Ga", "Ti", "Ti", "Ti", "Ti", "Ti", "Ti", "Ti", "Ga", "Ga", "Ga", "Ti", "Ti", "Ti", "Ti", "Ti", "Ti", "Ga", "Ga", "Ga", "Ti", "Ti", "Ti", "Ti", "Ti", "Ti", "Ti", "Ti", "Ti"], "cartesian_positions_angstrom": [[-1.781, 6.02, -15.901], [-3.85, 3.959, -15.874], [0.864, 5.313, -15.842], [1.459, 2.611, -15.733], [-0.501, 0.663, -15.714], [-4.475, 6.65, -15.697], [-1.192, 3.35, -15.785], [-6.522, 4.694, -15.702], [-7.89, 10.008, -15.604], [-9.903, 7.994, -15.592], [-7.146, 7.35, -15.568], [-5.161, 9.339, -15.566], [-0.294, 6.493, -13.757], [0.939, 1.186, -13.538], [-5.533, 7.772, -13.459], [-2.378, 4.565, -13.54], [-2.862, 7.174, -13.434], [2.958, 3.151, -13.381], [-4.953, 5.079, -13.376], [-1.69, 1.907, -13.34], [0.255, 3.872, -13.33], [-8.449, 8.431, -13.16], [-7.554, 5.76, -13.128], [-6.45, 10.407, -13.168], [-6.604, 8.139, -11.24], [-0.338, 6.136, -11.27], [-6.118, 4.162, -11.215], [-1.542, 3.722, -11.267], [1.914, 4.282, -11.228], [0.549, 2.069, -11.048], [-3.274, 5.773, -11.095], [-10.228, 7.918, -11.1], [-8.566, 10.047, -10.911], [-6.129, 6.114, -9.813], [-5.966, 10.012, -9.639], [-1.971, 2.015, -9.454], [-3.988, 6.033, -8.671], [-0.213, 6.058, -8.595], [-8.078, 10.041, -8.469], [0.224, 2.014, -8.458], [-8.001, 6.012, -8.338], [-4.032, 4.036, -7.188], [-0.019, 4.063, -7.12], [-0.008, 0.024, -7.078], [-3.966, 7.951, -7.086], [-8.06, 8.054, -7.023], [-10.063, 8.029, -5.632], [-1.973, 8.023, -5.671], [-6.002, 8.02, -5.672], [1.989, 4.027, -5.67], [-2.036, 4.026, -5.699], [-6.022, 10.037, -4.256], [-2.007, 6.022, -4.256], [-6.022, 6.022, -4.256], [-10.037, 10.037, -4.256], [-2.007, 2.007, -4.256], [-8.029, 6.022, -2.844], [0.0, 6.022, -2.844], [-4.015, 6.022, -2.844], [-8.029, 10.037, -2.844], [0.0, 2.007, -2.844], [-8.029, 8.029, -1.422], [-4.015, 4.015, -1.422], [-4.015, 8.029, -1.422], [0.0, 0.0, -1.422], [0.0, 4.015, -1.422], [-10.037, 8.029, 0.0], [-2.007, 8.029, 0.0], [-6.022, 8.029, 0.0], [2.007, 4.015, 0.0], [-2.007, 4.015, 0.0], [-6.022, 10.037, 1.411], [-2.007, 6.022, 1.411], [-6.022, 6.022, 1.411], [-10.037, 10.037, 1.411], [-2.007, 2.007, 1.411], [-8.029, 6.022, 2.822], [0.0, 6.022, 2.822], [-4.015, 6.022, 2.822], [-8.029, 10.037, 2.822], [0.0, 2.007, 2.822], [-8.029, 8.029, 4.245], [-4.015, 4.015, 4.245], [-4.015, 8.029, 4.245], [0.0, 0.0, 4.245], [0.0, 4.015, 4.245], [-10.036, 8.076, 5.657], [-1.988, 8.021, 5.686], [-6.001, 8.002, 5.686], [1.988, 3.974, 5.608], [-2.024, 4.042, 5.699], [-5.954, 10.071, 7.015], [-2.013, 1.94, 6.987], [1.876, 2.044, 7.1], [-5.932, 5.985, 7.142], [-2.007, 6.056, 7.173], [-8.04, 10.273, 8.291], [-7.977, 5.928, 8.451], [0.065, 5.775, 8.471], [-3.962, 5.945, 8.672], [-0.154, 2.073, 8.552], [-7.982, 8.175, 9.39], [-3.614, 3.827, 9.91], [-7.991, 12.026, 10.026], [-0.789, 4.259, 10.361], [-2.116, 1.698, 10.477], [1.68, 3.136, 10.939], [-4.336, 6.831, 11.0], [-7.898, 5.709, 11.055], [-5.852, 4.096, 11.036], [-6.278, 8.651, 11.094], [-9.734, 7.907, 11.053], [-0.107, 6.705, 12.53], [0.972, 1.341, 12.789], [0.26, 4.008, 12.873], [-1.664, 1.809, 12.99], [-6.167, 10.445, 13.125], [-8.152, 8.462, 13.122], [-8.876, 11.166, 13.1], [-4.821, 5.215, 13.204], [-2.794, 7.359, 13.258], [-5.436, 7.828, 13.322], [-2.25, 4.875, 13.312], [-7.547, 5.886, 13.54], [-2.621, 3.186, 15.278], [2.051, 4.532, 15.244], [-9.368, 9.826, 15.311], [-11.353, 7.784, 15.349], [-6.702, 9.073, 15.494], [-0.733, 5.169, 15.434], [-5.298, 3.772, 15.54], [0.089, 2.488, 15.368], [-8.72, 7.086, 15.612], [-3.391, 5.813, 15.622], [-6.071, 6.375, 15.635], [-4.014, 8.458, 15.684], [-1.459, 2.002, 17.628], [-8.188, 8.648, 17.828], [-2.763, 7.32, 17.904], [-2.176, 4.654, 17.789], [3.152, 3.314, 17.677], [-7.576, 5.966, 17.937], [0.492, 3.923, 17.697], [-6.256, 10.569, 17.824], [-4.87, 5.262, 17.922], [1.161, 1.26, 17.676], [-5.555, 7.952, 17.92], [-0.124, 6.651, 17.768], [0.037, 2.419, 20.011], [-6.68, 9.085, 20.184], [-5.314, 3.755, 20.238], [-2.64, 3.169, 20.103], [-9.334, 9.853, 20.065], [-3.996, 8.483, 20.262], [-3.334, 5.784, 20.241], [2.03, 4.449, 19.992], [-8.706, 7.099, 20.198], [-0.703, 5.11, 20.125], [-11.408, 7.76, 20.087], [-6.077, 6.406, 20.256]]}}], "notes_on_the_results": {"notes": ["in all of its cells the two crystals have mixed, so the interface isn't abrupt: the barrier there is that of the mixed layer found, and not of the contact's own crystal and face, and the interface energy includes the heat of that reaction, as far as this thin cell and short search let it go", "the search could add or remove atoms at the chemical potentials given, as if from a reservoir, and the interface energy includes what that gained; had the two crystals been their only source, with pure elements left over or the alloy's proportions shifted, the same cells would give 0.74 J/m², or less if those elements reacted in turn", "along (001) this ordered alloy is a stack of pure planes, and the search tried only three of each face's four endings, so which parent compound's layer meets the contact, and a surplus of up to a plane, may come from that limit or from only a slight preference"]}, "run_times": ["structure search with the learned potential PET-MAD, 2 runs (160 to 231 atoms): 935 to 1,057 s each on 16 vCPUs (AMD EPYC).", "r²SCAN relaxation in our DFT code (231 atoms): 421 s on 60 vCPUs (AMD EPYC).", "r²SCAN single point in our DFT code (231 atoms): 1,439 s on 60 vCPUs (AMD EPYC).", "r²SCAN relaxation in our DFT code (160 atoms): 383 s on 16 vCPUs (AMD EPYC).", "r²SCAN single point in our DFT code (160 atoms): 179 s on 60 vCPUs (AMD EPYC)."]}